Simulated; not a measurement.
{"material": "Ag(111) on ZrO₂(−111) (baddeleyite structure)", "family": "metal films on oxides and halides", "design": {"metal": "Ag(111)", "substrate": "ZrO2(-111)"}, "interface": "Ag(111) on ZrO₂(−111) (baddeleyite structure)", "metal_structure": "fcc", "model": "A clean film on a clean face, at 0 K. It is strained to a common cell with at least six of its atoms to a layer, and never to a smaller one or a multiple of that, even where the two lattices match, so it usually meets the face at many different sites. The work of adhesion is the work to part them, or twice the metal's surface energy if that is less. The contact angle follows from it by the Young–Dupré equation.", "method": "r²SCAN+rVV10 with PAW at 450 eV, in the DFT code. The learned potential PET-MAD searched for the face's reconstruction and the film's placing, and DFT relaxed the lowest that it found, with the ceramic's lower half held and the film's outer layers rigid. There is no dipole correction. Each material's crystal and surface energy, and an insulator's band edges, were calculated once beforehand, and aren't among this design's timed runs.", "check_against_measurements": {"summary": "The work of adhesion was compared with published wetting, mostly read at second hand (Harding 1970, Ogino 1973, Li 1992, Gladkikh 2015, and others). Nearly all is of liquid drops, whose works were divided by 0.78, the median ratio of the liquids' measured tensions to the calculated surface energies. On 46 pairs, changes were 0.73 J/m² off, against 0.84 for predicting none, but changes of substrate alone were no better than predicting none, and Fe, Co and Ni on silica came out about 1 J/m² too low. So the least change is supported only for a change of metal. A single contact angle, fitted to all pairs, does better, at 0.60. Pairs that reacted in the laboratory were left out, though some are allowed here, such as Ti on MgO. The angle was not scored, and the height and the barrier are unchecked. Three pairs that were found later, on Y₂O₃ and BaTiO₃, were missed by 0.4 to 0.6 J/m², and leave those figures nearly as they are. Only 16 of the listed crystals were compared, so the rest are unchecked, as are films of Sb, Bi and compounds.", "properties": {"work of adhesion": {"bar": "missed, with an error in a change of 0.73 J/m² where at most 0.45 was allowed, and 73% of signs right where 80% were needed", "least_change_taken_as_resolved": "0.8 J/m²"}}, "failed": {"a work of adhesion's change between two substrates": "an error in a change of 0.68 J/m², against a bar of 0.45 and 0.60 for predicting no change"}}, "work_of_adhesion_J_per_m2": 0.72, "work_to_part_J_per_m2": 0.72, "work_to_part_before_sides_relax_J_per_m2": 0.8, "work_to_part_by_PET_MAD_J_per_m2": 0.41, "contact_angle_degrees": 115, "metal_surface_energy_J_per_m2": 1.24, "ceramic_surface_energy_mean_of_both_faces_J_per_m2": 1.38, "first_layer_above_highest_ceramic_atom_angstrom": 2.07, "first_layer_to_nearest_ceramic_atom": {"Ag–O": {"least_angstrom": 2.21, "mean_angstrom": 2.91}, "Ag–Zr": {"least_angstrom": 3.11, "mean_angstrom": 3.55}}, "area_angstrom2": 133.0, "film_principal_strains": [0.0654, -0.0354], "angle_as_laid_between_film_shortest_in_plane_bond_and_face_shortest_repeat_degrees": 21.4, "k_mesh": [4, 2, 1], "electron_barrier_with_HSE06_edges_eV": 1.44, "ceramic_HSE06_gap_on_its_mesh_eV": 5.23, "barrier_range_over_the_middle_atoms_eV": 0.78, "barrier_definition": "The bulk's HSE06 conduction edge, lined up on the electrostatic potential at the slab's middle atoms, less the slab's r²SCAN+rVV10 Fermi level. The range is the span of those atoms' line-ups. That span is between single sites of a thin, relaxed slab, and isn't the mean's error. In 101 test designs the innermost atoms alone moved the mean by at most about 0.25 eV.", "bulk_HSE06_and_r2SCAN_edges_seconds_on_16_CPUs": 103, "structure_relaxed_by_PET_MAD": {"cell_angstrom": [[-3.5, 6.566, 0.0], [-16.764, -6.566, 0.0], [0.0, 0.0, 28.977]], "elements": ["O", "O", "O", "O", "O", "O", "O", "O", "O", "Zr", "Zr", "Zr", "O", "O", "O", "Zr", "Zr", "Zr", "Zr", "Zr", "Zr", "O", "O", "O", "Zr", "Zr", "Zr", "O", "O", "O", "O", "O", "O", "O", "O", "O", "O", "O", "O", "O", "O", "O", "O", "O", "O", "Zr", "Zr", "Zr", "O", "O", "O", "Zr", "Zr", "Zr", "Zr", "Zr", "Zr", "O", "O", "O", "Zr", "Zr", "Zr", "O", "O", "O", "O", "O", "O", "O", "O", "O", "O", "O", "O", "O", "O", "O", "O", "O", "O", "Zr", "Zr", "Zr", "O", "O", "O", "Zr", "Zr", "Zr", "Zr", "Zr", "Zr", "O", "O", "O", "Zr", "Zr", "Zr", "O", "O", "O", "O", "O", "O", "O", "O", "O", "Ag", "Ag", "Ag", "Ag", "Ag", "Ag", "Ag", "Ag", "Ag", "Ag", "Ag", "Ag", "Ag", "Ag", "Ag", "Ag", "Ag", "Ag", "Ag", "Ag", "Ag", "Ag", "Ag", "Ag", "Ag", "Ag", "Ag", "Ag", "Ag", "Ag", "Ag", "Ag", "Ag", "Ag", "Ag", "Ag", "Ag", "Ag", "Ag", "Ag", "Ag", "Ag", "Ag", "Ag", "Ag", "Ag", "Ag", "Ag", "Ag", "Ag", "Ag", "Ag", "Ag", "Ag", "Ag", "Ag", "Ag", "Ag", "Ag", "Ag", "Ag", "Ag", "Ag", "Ag", "Ag", "Ag", "Ag", "Ag", "Ag", "Ag", "Ag", "Ag"], "positions_angstrom": [[-11.781, 1.572, 5.5], [-5.027, 1.572, 5.5], [-15.036, -4.994, 5.5], [-8.807, 2.448, 5.938], [-2.052, 2.448, 5.938], [-12.062, -4.118, 5.938], [-6.785, -0.765, 6.017], [-3.531, 5.801, 6.017], [-13.54, -0.765, 6.017], [-6.798, 1.498, 6.373], [-16.807, -5.068, 6.373], [-13.553, 1.498, 6.373], [-6.641, 3.634, 6.358], [-16.65, -2.932, 6.358], [-9.896, -2.932, 6.358], [-8.654, 4.407, 6.643], [-18.663, -2.158, 6.643], [-11.909, -2.158, 6.643], [-5.319, 5.115, 6.913], [-15.328, -1.451, 6.913], [-8.573, -1.451, 6.913], [-3.784, -0.566, 6.698], [-17.293, -0.566, 6.698], [-10.539, -0.566, 6.698], [-10.41, 1.501, 6.938], [-3.656, 1.501, 6.938], [-13.665, -5.064, 6.938], [-10.614, 3.671, 7.44], [-3.859, 3.671, 7.44], [-13.868, -2.895, 7.44], [-8.41, 0.525, 7.634], [-1.655, 0.525, 7.634], [-15.164, 0.525, 7.634], [-12.379, 1.45, 7.989], [-5.624, 1.45, 7.989], [-15.634, -5.116, 7.989], [-8.408, 4.09, 8.623], [-18.417, -2.476, 8.623], [-11.662, -2.476, 8.623], [-5.605, 4.805, 9.0], [-15.614, -1.76, 9.0], [-8.859, -1.76, 9.0], [-10.139, 1.708, 9.226], [-3.384, 1.708, 9.226], [-13.394, -4.858, 9.226], [-6.884, -2.649, 9.546], [-3.63, 3.917, 9.546], [-13.639, -2.649, 9.546], [-6.666, -0.604, 9.634], [-3.412, 5.962, 9.634], [-13.421, -0.604, 9.634], [-8.634, 0.29, 9.808], [-1.88, 0.29, 9.808], [-15.389, 0.29, 9.808], [-12.12, 0.954, 9.969], [-5.365, 0.954, 9.969], [-15.375, -5.611, 9.969], [-7.324, 1.865, 10.152], [-17.335, -4.702, 10.155], [-14.081, 1.866, 10.156], [-7.127, 3.904, 10.237], [-17.136, -2.662, 10.236], [-10.384, -2.66, 10.236], [-3.835, -0.456, 10.584], [-17.346, -0.457, 10.578], [-10.589, -0.456, 10.583], [-11.887, 3.001, 10.809], [-5.132, 3.004, 10.811], [-15.142, -3.565, 10.811], [-9.082, 3.735, 11.17], [-2.328, 3.744, 11.176], [-12.338, -2.817, 11.176], [-1.625, -0.152, 11.839], [-15.125, -0.167, 11.822], [-8.378, -0.145, 11.83], [-12.34, 0.708, 12.172], [-5.589, 0.717, 12.175], [-15.6, -5.861, 12.181], [-6.875, 4.165, 12.374], [-16.88, -2.402, 12.372], [-10.129, -2.403, 12.374], [-3.615, -0.23, 12.794], [-17.128, -0.233, 12.779], [-10.362, -0.229, 12.79], [-10.225, 1.822, 13.102], [-3.458, 1.822, 13.078], [-13.467, -4.741, 13.052], [-12.18, 2.708, 12.887], [-5.424, 2.712, 12.895], [-15.427, -3.857, 12.893], [-8.851, 3.408, 13.148], [-2.083, 3.402, 13.152], [-12.092, -3.158, 13.152], [-7.364, -2.345, 13.371], [-4.107, 4.214, 13.401], [-14.103, -2.35, 13.415], [-3.927, 6.318, 13.437], [-13.931, -0.241, 13.425], [-7.172, -0.24, 13.424], [-7.267, 2.012, 13.738], [-17.272, -4.562, 13.72], [-14.022, 1.995, 13.723], [-5.189, -1.183, 13.841], [-18.686, -1.188, 13.864], [-11.916, -1.174, 13.858], [-2.256, -0.334, 14.34], [-15.767, -0.329, 14.286], [-8.997, -0.322, 14.32], [-6.876, 5.813, 16.419], [-8.296, 10.522, 16.394], [-6.206, 8.748, 16.458], [-9.668, 4.717, 16.438], [-11.072, 9.447, 16.406], [-8.98, 7.649, 16.412], [-12.508, 3.607, 16.464], [-13.881, 8.425, 16.358], [-11.81, 6.531, 16.5], [-15.278, 2.522, 16.475], [-16.637, 7.323, 16.488], [-14.657, 5.403, 16.39], [-18.08, 1.454, 16.385], [-19.466, 6.176, 16.498], [-17.411, 4.285, 16.415], [-20.838, 0.372, 16.545], [-22.28, 5.087, 16.395], [-20.211, 3.217, 16.418], [-7.289, 7.464, 18.779], [-5.203, 5.636, 18.786], [-6.583, 10.419, 18.766], [-10.093, 6.387, 18.763], [-7.966, 4.575, 18.75], [-9.376, 9.305, 18.774], [-12.894, 5.279, 18.779], [-10.77, 3.476, 18.776], [-12.179, 8.22, 18.766], [-15.668, 4.207, 18.776], [-13.573, 2.369, 18.823], [-14.938, 7.123, 18.76], [-18.468, 3.098, 18.779], [-16.375, 1.263, 18.787], [-17.769, 6.012, 18.77], [-21.266, 2.016, 18.821], [-19.14, 0.184, 18.783], [-20.564, 4.919, 18.752], [-7.674, 9.14, 21.124], [-5.576, 7.316, 21.124], [-3.479, 5.492, 21.124], [-10.468, 8.046, 21.124], [-8.37, 6.222, 21.124], [-6.273, 4.398, 21.124], [-13.262, 6.951, 21.124], [-11.164, 5.128, 21.124], [-9.066, 3.304, 21.124], [-16.056, 5.857, 21.124], [-13.958, 4.033, 21.124], [-11.86, 2.209, 21.124], [-18.85, 4.763, 21.124], [-16.752, 2.939, 21.124], [-14.654, 1.115, 21.124], [-21.644, 3.668, 21.124], [-19.546, 1.845, 21.124], [-17.448, 0.021, 21.124], [-6.74, 5.979, 23.477], [-8.142, 10.72, 23.477], [-6.044, 8.897, 23.477], [-9.534, 4.884, 23.477], [-10.936, 9.626, 23.477], [-8.838, 7.802, 23.477], [-12.328, 3.79, 23.477], [-13.73, 8.532, 23.477], [-11.632, 6.708, 23.477], [-15.122, 2.696, 23.477], [-16.524, 7.438, 23.477], [-14.426, 5.614, 23.477], [-17.916, 1.602, 23.477], [-19.318, 6.343, 23.477], [-17.22, 4.52, 23.477], [-20.71, 0.507, 23.477], [-22.112, 5.249, 23.477], [-20.014, 3.425, 23.477]]}, "structure_relaxed_by_DFT": {"cell_angstrom": [[-3.5, 6.566, 0.0], [-16.764, -6.566, 0.0], [0.0, 0.0, 28.977]], "elements": ["O", "O", "O", "O", "O", "O", "O", "O", "O", "Zr", "Zr", "Zr", "O", "O", "O", "Zr", "Zr", "Zr", "Zr", "Zr", "Zr", "O", "O", "O", "Zr", "Zr", "Zr", "O", "O", "O", "O", "O", "O", "O", "O", "O", "O", "O", "O", "O", "O", "O", "O", "O", "O", "Zr", "Zr", "Zr", "O", "O", "O", "Zr", "Zr", "Zr", "Zr", "Zr", "Zr", "O", "O", "O", "Zr", "Zr", "Zr", "O", "O", "O", "O", "O", "O", "O", "O", "O", "O", "O", "O", "O", "O", "O", "O", "O", "O", "Zr", "Zr", "Zr", "O", "O", "O", "Zr", "Zr", "Zr", "Zr", "Zr", "Zr", "O", "O", "O", "Zr", "Zr", "Zr", "O", "O", "O", "O", "O", "O", "O", "O", "O", "Ag", "Ag", "Ag", "Ag", "Ag", "Ag", "Ag", "Ag", "Ag", "Ag", "Ag", "Ag", "Ag", "Ag", "Ag", "Ag", "Ag", "Ag", "Ag", "Ag", "Ag", "Ag", "Ag", "Ag", "Ag", "Ag", "Ag", "Ag", "Ag", "Ag", "Ag", "Ag", "Ag", "Ag", "Ag", "Ag", "Ag", "Ag", "Ag", "Ag", "Ag", "Ag", "Ag", "Ag", "Ag", "Ag", "Ag", "Ag", "Ag", "Ag", "Ag", "Ag", "Ag", "Ag", "Ag", "Ag", "Ag", "Ag", "Ag", "Ag", "Ag", "Ag", "Ag", "Ag", "Ag", "Ag", "Ag", "Ag", "Ag", "Ag", "Ag", "Ag"], "positions_angstrom": [[-11.781, 1.572, 5.5], [-5.027, 1.572, 5.5], [-15.036, -4.994, 5.5], [-8.807, 2.448, 5.938], [-2.052, 2.448, 5.938], [-12.062, -4.118, 5.938], [-6.785, -0.765, 6.017], [-3.531, 5.801, 6.017], [-13.54, -0.765, 6.017], [-6.798, 1.498, 6.373], [-16.807, -5.068, 6.373], [-13.553, 1.498, 6.373], [-6.641, 3.634, 6.358], [-16.65, -2.932, 6.358], [-9.896, -2.932, 6.358], [-8.654, 4.407, 6.643], [-18.663, -2.158, 6.643], [-11.909, -2.158, 6.643], [-5.319, 5.115, 6.913], [-15.328, -1.451, 6.913], [-8.573, -1.451, 6.913], [-3.784, -0.566, 6.698], [-17.293, -0.566, 6.698], [-10.539, -0.566, 6.698], [-10.41, 1.501, 6.938], [-3.656, 1.501, 6.938], [-13.665, -5.064, 6.938], [-10.614, 3.671, 7.44], [-3.859, 3.671, 7.44], [-13.868, -2.895, 7.44], [-8.41, 0.525, 7.634], [-1.655, 0.525, 7.634], [-15.164, 0.525, 7.634], [-12.379, 1.45, 7.989], [-5.624, 1.45, 7.989], [-15.634, -5.116, 7.989], [-8.408, 4.09, 8.623], [-18.417, -2.476, 8.623], [-11.662, -2.476, 8.623], [-5.605, 4.805, 9.0], [-15.614, -1.76, 9.0], [-8.859, -1.76, 9.0], [-10.139, 1.708, 9.226], [-3.384, 1.708, 9.226], [-13.394, -4.858, 9.226], [-6.884, -2.649, 9.546], [-3.63, 3.917, 9.546], [-13.639, -2.649, 9.546], [-6.666, -0.604, 9.634], [-3.412, 5.962, 9.634], [-13.421, -0.604, 9.634], [-8.634, 0.29, 9.808], [-1.88, 0.29, 9.808], [-15.389, 0.29, 9.808], [-12.12, 0.954, 9.969], [-5.365, 0.954, 9.969], [-15.375, -5.611, 9.969], [-7.329, 1.867, 10.122], [-17.342, -4.7, 10.127], [-14.088, 1.868, 10.129], [-7.132, 3.902, 10.249], [-17.142, -2.664, 10.248], [-10.388, -2.662, 10.251], [-3.844, -0.46, 10.557], [-17.355, -0.462, 10.549], [-10.597, -0.461, 10.555], [-11.896, 3.005, 10.794], [-5.14, 3.008, 10.794], [-15.151, -3.561, 10.794], [-9.086, 3.731, 11.154], [-2.335, 3.744, 11.16], [-12.345, -2.816, 11.16], [-1.625, -0.178, 11.802], [-15.125, -0.193, 11.786], [-8.382, -0.154, 11.798], [-12.344, 0.721, 12.149], [-5.599, 0.724, 12.152], [-15.609, -5.853, 12.152], [-6.884, 4.152, 12.361], [-16.889, -2.414, 12.358], [-10.135, -2.416, 12.364], [-3.609, -0.232, 12.783], [-17.125, -0.235, 12.764], [-10.359, -0.229, 12.782], [-10.224, 1.827, 13.059], [-3.46, 1.825, 13.011], [-13.471, -4.74, 12.99], [-12.182, 2.709, 12.907], [-5.429, 2.712, 12.906], [-15.432, -3.856, 12.903], [-8.853, 3.406, 13.156], [-2.088, 3.392, 13.159], [-12.098, -3.167, 13.161], [-7.366, -2.339, 13.343], [-4.116, 4.211, 13.403], [-14.112, -2.356, 13.424], [-3.916, 6.317, 13.415], [-13.922, -0.239, 13.405], [-7.166, -0.237, 13.409], [-7.281, 2.0, 13.703], [-17.288, -4.573, 13.677], [-14.046, 1.978, 13.679], [-5.191, -1.178, 13.81], [-18.695, -1.184, 13.814], [-11.926, -1.174, 13.812], [-2.271, -0.329, 14.292], [-15.776, -0.327, 14.238], [-9.012, -0.328, 14.278], [-6.853, 5.773, 16.355], [-8.279, 10.479, 16.318], [-6.184, 8.719, 16.371], [-9.649, 4.687, 16.358], [-11.054, 9.42, 16.32], [-8.963, 7.609, 16.361], [-12.48, 3.586, 16.37], [-13.864, 8.396, 16.317], [-11.774, 6.516, 16.425], [-15.248, 2.511, 16.383], [-16.613, 7.3, 16.403], [-14.634, 5.381, 16.339], [-18.066, 1.431, 16.349], [-19.446, 6.156, 16.439], [-17.391, 4.264, 16.332], [-20.811, 0.351, 16.459], [-22.268, 5.058, 16.326], [-20.186, 3.202, 16.359], [-7.274, 7.451, 18.675], [-5.187, 5.626, 18.678], [-6.58, 10.399, 18.665], [-10.082, 6.372, 18.666], [-7.958, 4.553, 18.652], [-9.369, 9.294, 18.672], [-12.89, 5.264, 18.672], [-10.766, 3.468, 18.679], [-12.173, 8.208, 18.667], [-15.669, 4.184, 18.676], [-13.565, 2.362, 18.709], [-14.933, 7.112, 18.665], [-18.461, 3.096, 18.682], [-16.362, 1.26, 18.684], [-17.748, 6.011, 18.668], [-21.265, 1.996, 18.712], [-19.133, 0.17, 18.683], [-20.558, 4.905, 18.664], [-7.683, 9.144, 20.985], [-5.585, 7.321, 20.985], [-3.487, 5.497, 20.985], [-10.477, 8.05, 20.985], [-8.379, 6.226, 20.985], [-6.281, 4.403, 20.985], [-13.271, 6.956, 20.985], [-11.173, 5.132, 20.985], [-9.075, 3.308, 20.985], [-16.065, 5.862, 20.985], [-13.967, 4.038, 20.985], [-11.869, 2.214, 20.985], [-18.859, 4.767, 20.985], [-16.761, 2.944, 20.985], [-14.663, 1.12, 20.985], [-21.653, 3.673, 20.985], [-19.555, 1.849, 20.985], [-17.457, 0.025, 20.985], [-6.748, 5.983, 23.338], [-8.15, 10.725, 23.338], [-6.052, 8.901, 23.338], [-9.542, 4.889, 23.338], [-10.944, 9.631, 23.338], [-8.846, 7.807, 23.338], [-12.336, 3.795, 23.338], [-13.738, 8.537, 23.338], [-11.64, 6.713, 23.338], [-15.13, 2.7, 23.338], [-16.532, 7.442, 23.338], [-14.434, 5.618, 23.338], [-17.924, 1.606, 23.338], [-19.326, 6.348, 23.338], [-17.228, 4.524, 23.338], [-20.718, 0.512, 23.338], [-22.12, 5.254, 23.338], [-20.022, 3.43, 23.338]]}, "run_times": ["search of a film's placings with PET-MAD (180 atoms): 81 s on 16 vCPUs (AMD EPYC).", "r²SCAN+rVV10 relaxation of a slab, 5 runs (72 to 180 atoms): 97 to 733 s each on 16 vCPUs (AMD EPYC, Intel Xeon).", "r²SCAN+rVV10 levels of a slab (180 atoms): 450 s on 16 vCPUs (AMD EPYC)."]}